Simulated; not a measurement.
{"formula": "Tl2AgYCl6", "space_group": "P2_1/c", "property": "electric field gradients and quadrupole couplings", "method": {"name": "r²SCAN+rVV10", "program": "dft", "known_error": "In our tests on 74 crystals, 83 quadrupole couplings of various elements lay typically 10% from the measured ones, and within 25% four times in five, though small ones can be far off."}, "notes": ["The gradients are for atoms at rest. Vzz is the tensor's principal value of largest size. A coupling is the size of eQVzz/h, for the isotope's tabulated quadrupole moment Q (Stone, IAEA, INDC(NDS)-0833, 2021). A site's number counts its element's sites in the structure's order.", "Spin–orbit coupling is left out, which can move the gradients at and beside Tl. In our tests it moved some heavy elements' by next to nothing, and Bi's in Bi₂Se₃ by over half.", "We haven't compared a gradient at Tl with measurement, so the known error doesn't cover it.", "The remaining notes are on the crystal's structure and ground state.", "r²SCAN+rVV10 puts Cu's and Ag's filled d levels too high, so such a compound's gap is typically 1 to 2 eV too narrow, and can close.", "With spin–orbit coupling a gap in r²SCAN+rVV10 is usually too narrow, so it needn't be nearer the real one than the gap without."], "caution": "Some of these results are doubtful; see the notes after them.", "values": {"sites": {"Tl": {"Vzz_1e21_V_per_m2": -3.33, "asymmetry": 0.52}, "Ag": {"Vzz_1e21_V_per_m2": -1.09, "asymmetry": 0.91}, "Y": {"Vzz_1e21_V_per_m2": -0.65, "asymmetry": 0.58}, "Cl1": {"Vzz_1e21_V_per_m2": 4.36, "asymmetry": 0.1, "Vzz_axis": "towards a neighbouring Ag", "isotope": "35Cl", "quadrupole_coupling_size_MHz": 8.61, "highest_NQR_line_MHz": 4.31}, "Cl2": {"Vzz_1e21_V_per_m2": 4.84, "asymmetry": 0.08, "Vzz_axis": "towards a neighbouring Y", "isotope": "35Cl", "quadrupole_coupling_size_MHz": 9.57, "highest_NQR_line_MHz": 4.79}, "Cl3": {"Vzz_1e21_V_per_m2": 4.49, "asymmetry": 0.58, "Vzz_axis": "towards a neighbouring Ag", "isotope": "35Cl", "quadrupole_coupling_size_MHz": 8.87, "highest_NQR_line_MHz": 4.68}}}, "structure": {"cell": {"a": 7.088, "b": 7.518, "c": 12.433, "beta": 123.5}, "sites": [["Tl", "4e", 0.2234, 0.0733, 0.7489], ["Ag", "2a", 0, 0, 0], ["Y", "2d", 0.5, 0, 0.5], ["Cl", "4e", 0.1531, 0.1888, 0.4591], ["Cl", "4e", 0.2753, 0.7024, 0.4608], ["Cl", "4e", 0.3406, 0.0122, 0.2526]], "relaxed_in": "r²SCAN+rVV10", "starting_structure": "a calculated one from the Alexandria database"}, "ground_state": {"method": "r²SCAN+rVV10", "program": "dft", "energy_above_hull_meV_per_atom": 22, "magnetic_order": "none"}, "notes_on_the_results": {"notes": ["By Löwdin's projections, Cl1's p orbital along the axis of Vzz holds 1.80 electrons, and the two across it 1.84 each on average; Cl2's p orbital along the axis of Vzz holds 1.79 electrons, and the two across it 1.85 each on average; Cl3's p orbital along the axis of Vzz holds 1.79 electrons, and the two across it 1.84 each on average. These counts move charge from anions to cations, so they compare only between sites with like neighbours, and to about 0.03 electron. In our tests an imbalance of under 0.2 electron followed the gradient poorly.", "Where the asymmetry is near 1, Vzz's sign and axis say little."]}, "run_times": {"this_property": ["r²SCAN+rVV10 single point with electric field gradients (20 atoms, 72 k-points): 11 s on 16 vCPUs (AMD EPYC).", "r²SCAN+rVV10 single point (20 atoms, 72 k-points): 33 s on 16 vCPUs (Intel Xeon).", "Together these used 12 vCPU-minutes."]}}